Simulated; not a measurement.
{"formula": "Ta5Nb6Sb", "space_group": "Immm", "property": "Bader charges", "method": {"name": "r²SCAN, with Bader's analysis of the density", "program": "our DFT code", "known_error": "In our tests on over 100 crystals, our DFT code's and VASP's mean charges of an element differed by 0.01 e in the median, and by about 0.3 e at most, in perchlorates, where our DFT code's match a calculation with all the electrons."}, "notes": ["Sites are numbered by element in the order of the structure's list, and are given only where an element's atoms differ by 0.05 e or more.", "A Bader charge is not an oxidation state: in a salt it's usually smaller, and in an alloy it also counts how the atoms share the space.", "Our own script averages the atoms' charges, and gives any maximum of the density on a bond between two like atoms of a non-metal or metalloid to those atoms.", "Electrons between the atoms, as in an electride, count as an atom's unless the density has a maximum there.", "The values leave out spin–orbit coupling."], "values": {"mean_charges_e": {"Ta": -0.03, "Nb": 0.2, "Sb": -1.01}, "charges_of_unlike_sites_e": {"Ta1": -0.12, "Ta2": -0.05, "Ta3": 0.03}, "mean_basin_volumes_Å3": {"Ta": 18.6, "Nb": 17.1, "Sb": 23.5}}, "structure": {"cell": {"a": 4.671, "b": 6.665, "c": 14.062}, "sites": [["Ta", "2a", 0, 0, 0], ["Ta", "4i", 0, 0, 0.3376], ["Ta", "4j", 0.5, 0, 0.1686], ["Nb", "4h", 0, 0.2647, 0.5], ["Nb", "8l", 0, 0.2445, 0.1696], ["Sb", "2d", 0.5, 0, 0.5]], "relaxed_in": "r²SCAN", "starting_structure": "a calculated one from the Alexandria database"}, "ground_state": {"method": "r²SCAN", "program": "our DFT code", "energy_above_hull_meV_per_atom": 86, "magnetic_order": "none"}, "run_times": {"this_property": ["Our DFT code, r²SCAN single point with Bader charges (12 atoms, 432 k-points): 12 s on 16 vCPUs (AMD EPYC)."]}}